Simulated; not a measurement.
{"series": "AlN with n Lu on cation sites, in a cell of 48 formula units, as a film at +1% strain", "what_changes": "the number n", "about": "These values are gathered from the members' own records, and the series may have further members that aren't given here. A pair of members is compared in the methods that have both. The methods disagree on it if two put it in opposite orders, each by more than any stated margin, and it's otherwise too close to tell if one is within that margin. Signs are counted likewise. A percentage is null where the mean size is within the margin. Agreement between methods doesn't show that they're right.", "quantities": [{"quantity": "the wurtzite phase's gap, in eV", "methods_and_checks": ["DFT, from structures that the learned potential PET-MAD proposed. Each semilocal functional has its own relaxations, and any other method is a single point on those of r²SCAN+rVV10. A film is a bulk cell, strained from its own composition's stress-free wurtzite phase. The gap counts a defect's level. The nearest checks against measurements follow. The HSE06 gap, against AlScN, AlBN, AlYN and ZnMgO films: 12% off on 13 values (mark 10%); the changes are 39% off; 7 of 8 go the right way. This missed our marks."], "members": [{"member": "n = 0 (Al48N48)", "r²SCAN+rVV10": 4.68, "r²SCAN": 4.69, "PBEsol": 3.91, "LDA": 4.21, "HSE06": 5.41, "G₀W₀@r²SCAN": 6.19}, {"member": "n = 4 (Al44Lu4N48)", "r²SCAN+rVV10": 4.32, "r²SCAN": 4.33, "PBEsol": 3.62, "LDA": 3.88, "HSE06": 5.07}, {"member": "n = 8 (Al40Lu8N48)", "r²SCAN+rVV10": 4.04, "r²SCAN": 4.05, "PBEsol": 3.38, "LDA": 3.62, "HSE06": 4.78}, {"member": "n = 16 (Al32Lu16N48)", "r²SCAN+rVV10": 3.47, "r²SCAN": 3.49, "PBEsol": 2.94, "LDA": 2.99, "HSE06": 4.22}], "agreement": {"margin": 0.03, "all methods": {"on_each_member's_sign": {"agree": 4, "disagree": 0}, "on_each_pair's_order": {"agree": 6, "disagree": 0}}, "r²SCAN against r²SCAN+rVV10": {"on_each_member's_sign": {"agree": 4, "disagree": 0}, "on_each_pair's_order": {"agree": 6, "disagree": 0}, "mean_difference": 0.0125, "mean_absolute_difference_as_percent_of_the_mean_size": 0.3, "mean_absolute_difference_in_changes_between_members_as_percent_of_their_mean_size": 0.8}, "PBEsol against r²SCAN+rVV10": {"on_each_member's_sign": {"agree": 4, "disagree": 0}, "on_each_pair's_order": {"agree": 6, "disagree": 0}, "mean_difference": -0.665, "mean_absolute_difference_as_percent_of_the_mean_size": 16.1, "mean_absolute_difference_in_changes_between_members_as_percent_of_their_mean_size": 19.4}, "LDA against r²SCAN+rVV10": {"on_each_member's_sign": {"agree": 4, "disagree": 0}, "on_each_pair's_order": {"agree": 6, "disagree": 0}, "mean_difference": -0.453, "mean_absolute_difference_as_percent_of_the_mean_size": 11.0, "mean_absolute_difference_in_changes_between_members_as_percent_of_their_mean_size": 5.4}, "HSE06 against r²SCAN+rVV10": {"on_each_member's_sign": {"agree": 4, "disagree": 0}, "on_each_pair's_order": {"agree": 6, "disagree": 0}, "mean_difference": 0.743, "mean_absolute_difference_as_percent_of_the_mean_size": 18.0, "mean_absolute_difference_in_changes_between_members_as_percent_of_their_mean_size": 1.8}}}, {"quantity": "the barrier to uniform reversal by the layered hexagonal structure, in meV per formula unit", "methods_and_checks": ["DFT, from structures that the learned potential PET-MAD proposed. Each semilocal functional has its own relaxations, and any other method is a single point on those of r²SCAN+rVV10. A film is a bulk cell, strained from its own composition's stress-free wurtzite phase. A barrier is its top over the starting state, so it leaves out the larger climb from any lower structure on the way. Barriers have no measured values. The nearest checks against measurements follow, for r²SCAN+rVV10. The steepest slope of a uniform reversal's energy against its polarisation, in stress-free cells, against alloy films' coercive fields: 4.0 times as large on 9 values (mark 50%). This missed our marks. In clamped AlScN it's 6 times. Films switch by nuclei and moving walls. That slope's relative changes, against those of coercive fields: the changes are 39% off; 12 of 14 go the right way. This met our marks."], "members": [{"member": "n = 0 (Al48N48)", "r²SCAN+rVV10": 356.3, "r²SCAN": 363.1, "PBEsol": 321.0, "LDA": 325.9, "HSE06": 353.6, "RPA@r²SCAN": 359.3}, {"member": "n = 4 (Al44Lu4N48)", "r²SCAN+rVV10": 328.3, "r²SCAN": 335.0, "PBEsol": 290.3, "LDA": 293.9, "HSE06": 330.7}, {"member": "n = 8 (Al40Lu8N48)", "r²SCAN+rVV10": 312.9, "r²SCAN": 319.7, "PBEsol": 273.2, "LDA": 275.8, "HSE06": 320.3}, {"member": "n = 16 (Al32Lu16N48)", "r²SCAN+rVV10": 256.8, "r²SCAN": 264.8, "PBEsol": 220.2, "LDA": 220.9, "HSE06": 272.5}], "agreement": {"margin": 2.0, "all methods": {"on_each_member's_sign": {"agree": 4, "disagree": 0}, "on_each_pair's_order": {"agree": 6, "disagree": 0}}, "r²SCAN against r²SCAN+rVV10": {"on_each_member's_sign": {"agree": 4, "disagree": 0}, "on_each_pair's_order": {"agree": 6, "disagree": 0}, "mean_difference": 7.08, "mean_absolute_difference_as_percent_of_the_mean_size": 2.3, "mean_absolute_difference_in_changes_between_members_as_percent_of_their_mean_size": 1.2}, "PBEsol against r²SCAN+rVV10": {"on_each_member's_sign": {"agree": 4, "disagree": 0}, "on_each_pair's_order": {"agree": 6, "disagree": 0}, "mean_difference": -37.4, "mean_absolute_difference_as_percent_of_the_mean_size": 11.9, "mean_absolute_difference_in_changes_between_members_as_percent_of_their_mean_size": 4.7}, "LDA against r²SCAN+rVV10": {"on_each_member's_sign": {"agree": 4, "disagree": 0}, "on_each_pair's_order": {"agree": 6, "disagree": 0}, "mean_difference": -34.5, "mean_absolute_difference_as_percent_of_the_mean_size": 11.0, "mean_absolute_difference_in_changes_between_members_as_percent_of_their_mean_size": 6.9}, "HSE06 against r²SCAN+rVV10": {"on_each_member's_sign": {"agree": 4, "disagree": 0}, "on_each_pair's_order": {"agree": 6, "disagree": 0}, "mean_difference": 5.7, "mean_absolute_difference_as_percent_of_the_mean_size": 2.2, "mean_absolute_difference_in_changes_between_members_as_percent_of_their_mean_size": 19.2}}}, {"quantity": "the barrier on the lowest free path found, in meV per formula unit", "methods_and_checks": ["DFT, from structures that the learned potential PET-MAD proposed. Each semilocal functional has its own relaxations, and any other method is a single point on those of r²SCAN+rVV10. A film is a bulk cell, strained from its own composition's stress-free wurtzite phase. A barrier is its top over the starting state, so it leaves out the larger climb from any lower structure on the way. On a free path the rows of atoms needn't reverse in step, so its barrier depends on the cell's size. The main method is r²SCAN+rVV10. The other methods have only the saddle that is highest in the main one. Barriers have no measured values. The nearest checks against measurements follow, for r²SCAN+rVV10. The steepest slope of a uniform reversal's energy against its polarisation, in stress-free cells, against alloy films' coercive fields: 4.0 times as large on 9 values (mark 50%). This missed our marks. In clamped AlScN it's 6 times. Films switch by nuclei and moving walls. That slope's relative changes, against those of coercive fields: the changes are 39% off; 12 of 14 go the right way. This met our marks."], "members": [{"member": "n = 0 (Al48N48)", "r²SCAN+rVV10": 91.8, "r²SCAN": 88.4, "PBEsol": 89.2, "LDA": 92.5, "HSE06": 89.1}, {"member": "n = 4 (Al44Lu4N48)", "r²SCAN+rVV10": 77.0, "r²SCAN": 73.6, "PBEsol": 75.1, "LDA": 78.3, "HSE06": 73.5}, {"member": "n = 8 (Al40Lu8N48)", "r²SCAN+rVV10": 72.3, "r²SCAN": 69.6, "PBEsol": 69.7, "LDA": 72.6, "HSE06": 68.7}, {"member": "n = 16 (Al32Lu16N48)", "r²SCAN+rVV10": 47.0, "r²SCAN": 43.2, "PBEsol": 47.2, "LDA": 50.3, "HSE06": 38.9}], "agreement": {"margin": 2.0, "all methods": {"on_each_member's_sign": {"agree": 4, "disagree": 0}, "on_each_pair's_order": {"agree": 6, "disagree": 0}}, "r²SCAN against r²SCAN+rVV10": {"on_each_member's_sign": {"agree": 4, "disagree": 0}, "on_each_pair's_order": {"agree": 6, "disagree": 0}, "mean_difference": -3.32, "mean_absolute_difference_as_percent_of_the_mean_size": 4.6, "mean_absolute_difference_in_changes_between_members_as_percent_of_their_mean_size": 2.4}, "PBEsol against r²SCAN+rVV10": {"on_each_member's_sign": {"agree": 4, "disagree": 0}, "on_each_pair's_order": {"agree": 6, "disagree": 0}, "mean_difference": -1.72, "mean_absolute_difference_as_percent_of_the_mean_size": 2.5, "mean_absolute_difference_in_changes_between_members_as_percent_of_their_mean_size": 6.5}, "LDA against r²SCAN+rVV10": {"on_each_member's_sign": {"agree": 4, "disagree": 0}, "on_each_pair's_order": {"agree": 6, "disagree": 0}, "mean_difference": 1.4, "mean_absolute_difference_as_percent_of_the_mean_size": 1.9, "mean_absolute_difference_in_changes_between_members_as_percent_of_their_mean_size": 6.9}, "HSE06 against r²SCAN+rVV10": {"on_each_member's_sign": {"agree": 4, "disagree": 0}, "on_each_pair's_order": {"agree": 6, "disagree": 0}, "mean_difference": -4.47, "mean_absolute_difference_as_percent_of_the_mean_size": 6.2, "mean_absolute_difference_in_changes_between_members_as_percent_of_their_mean_size": 11.7}}}, {"quantity": "the polarisation that reverses by the layered hexagonal structure, in μC/cm²", "methods_and_checks": ["DFT, from structures that the learned potential PET-MAD proposed. Each semilocal functional has its own relaxations, and any other method is a single point on those of r²SCAN+rVV10. A film is a bulk cell, strained from its own composition's stress-free wurtzite phase. The nearest checks against measurements follow, for r²SCAN+rVV10. The polarisation, against the remanent one of AlScN, AlBN, AlYN, AlGdN, GaScN and ZnMgO films: 7% off on 15 values (mark 10%); the changes are 37% off; 6 of 6 go the right way. This met our marks."], "members": [{"member": "n = 0 (Al48N48)", "r²SCAN+rVV10": 130.3, "r²SCAN": 130.0, "PBEsol": 128.9, "LDA": 131.0}, {"member": "n = 4 (Al44Lu4N48)", "r²SCAN+rVV10": 123.1, "r²SCAN": 123.0, "PBEsol": 121.8, "LDA": 123.6}, {"member": "n = 8 (Al40Lu8N48)", "r²SCAN+rVV10": 116.5, "r²SCAN": 116.5, "PBEsol": 115.2, "LDA": 116.8}, {"member": "n = 16 (Al32Lu16N48)", "r²SCAN+rVV10": 103.0, "r²SCAN": 103.4, "PBEsol": 101.5, "LDA": 102.6}], "agreement": {"margin": 0.3, "all methods": {"on_each_member's_sign": {"agree": 4, "disagree": 0}, "on_each_pair's_order": {"agree": 6, "disagree": 0}}, "r²SCAN against r²SCAN+rVV10": {"on_each_member's_sign": {"agree": 4, "disagree": 0}, "on_each_pair's_order": {"agree": 6, "disagree": 0}, "mean_difference": 0.0, "mean_absolute_difference_as_percent_of_the_mean_size": 0.2, "mean_absolute_difference_in_changes_between_members_as_percent_of_their_mean_size": 2.5}, "PBEsol against r²SCAN+rVV10": {"on_each_member's_sign": {"agree": 4, "disagree": 0}, "on_each_pair's_order": {"agree": 6, "disagree": 0}, "mean_difference": -1.38, "mean_absolute_difference_as_percent_of_the_mean_size": 1.2, "mean_absolute_difference_in_changes_between_members_as_percent_of_their_mean_size": 0.8}, "LDA against r²SCAN+rVV10": {"on_each_member's_sign": {"agree": 4, "disagree": 0}, "on_each_pair's_order": {"agree": 6, "disagree": 0}, "mean_difference": 0.275, "mean_absolute_difference_as_percent_of_the_mean_size": 0.4, "mean_absolute_difference_in_changes_between_members_as_percent_of_their_mean_size": 4.0}}}]}